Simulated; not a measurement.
{"formula": "Y7C2Sb3", "space_group": "Cmmm", "property": "Mössbauer parameters", "of": {"nucleus": "121Sb"}, "method": {"name": "r²SCAN", "program": "dft", "known_error": "In our tests its isomer shifts missed 16 measured ones by 0.5 mm/s on average, and its quadrupole couplings missed 83 measured ones of various elements, three of them Sb's, by 10% in the median."}, "notes": ["The parameters are for atoms at rest. Velocities are for the γ ray of 37.13 keV. The coupling is eQVzz, for the ground level's tabulated quadrupole moment Q of −543 mb (Stone, IAEA, INDC(NDS)-0833, 2021). A site's number counts its element's sites in the structure's order.", "The hyperfine field rests on the calculated magnetic order, leaves out its orbital and dipolar parts, and isn't given as a value. At Sb in Pd₂MnSb it was 15% too large (Phys. Rev. C 13, OSTI 7362589).", "The isomer shift is against InSb, from the density at the nucleus by a straight line that is fitted to the measured shifts of 16 sites. In our tests that line put InSb itself at +0.47 mm/s, and not at zero. How well it ranks similar crystals hasn't been tested.", "Spin–orbit coupling is left out, which can move the gradients at and beside Sb. In our tests it moved some heavy elements' by next to nothing, and Bi's in Bi₂Se₃ by over half.", "The gradients are those of the magnetic state, whose order, uneven filling of the orbitals or slight distortion can give a site a gradient or an asymmetry that the structure's symmetry forbids.", "The remaining notes are on the crystal's structure and ground state.", "r²SCAN can give a metal moments that are too large, or that the real one lacks, and can choose the wrong order."], "caution": "The crystal's structure or ground state is in some doubt; see the notes after the results.", "values": {"sites": {"Sb1": {"isomer_shift_mm_per_s": 1.83, "quadrupole_coupling_mm_per_s": 1.28, "Vzz_1e21_V_per_m2": -2.93, "asymmetry": 0.24, "Vzz_axis": "along b", "contact_hyperfine_field_T": null}, "Sb2": {"isomer_shift_mm_per_s": 1.25, "quadrupole_coupling_mm_per_s": -1.31, "Vzz_1e21_V_per_m2": 2.99, "asymmetry": 0.32, "Vzz_axis": "along c", "contact_hyperfine_field_T": null}}, "mean_isomer_shift_mm_per_s": 1.44}, "structure": {"cell": {"a": 4.872, "b": 24.842, "c": 4.788}, "sites": [["Y", "2a", 0, 0, 0], ["Y", "4i", 0, 0.1995, 0], ["Y", "4i", 0, 0.4013, 0], ["Y", "4j", 0, 0.0975, 0.5], ["C", "4i", 0, 0.0987, 0], ["Sb", "2c", 0.5, 0, 0.5], ["Sb", "4j", 0, 0.3135, 0.5]], "relaxed_in": "r²SCAN", "starting_structure": "a calculated one from the Alexandria database"}, "ground_state": {"method": "r²SCAN", "program": "dft", "energy_above_hull_meV_per_atom": 94, "magnetic_order": "antiferromagnetic", "kind_of_order_is_decided_in_this_method": false}, "notes_on_the_results": {"notes": ["At Sb1 the calculation gives a contact hyperfine field of zero.", "At Sb2 the calculation gives a contact hyperfine field of zero.", "By Löwdin's projections, Sb1's valence shell holds 1.51 s and 3.87 p electrons, of which the p orbital along the axis of Vzz holds 1.30 electrons, and the two across it 1.28 each on average; Sb2's valence shell holds 1.56 s and 3.87 p electrons, of which the p orbital along the axis of Vzz holds 1.28 electrons, and the two across it 1.29 each on average. These counts move charge from anions to cations, so they compare only between sites with like neighbours, and to about 0.03 electron. In our tests an imbalance of under 0.2 electron followed the gradient poorly. In a few test crystals an s electron was worth about −19 mm/s of shift, and a p electron +1.", "The remaining notes are on the crystal's structure and ground state.", "The magnetic order is undecided, since the lowest states are too close to rank with confidence."]}, "run_times": {"this_property": ["r²SCAN single point with electric field gradients, 2 runs (24 atoms, spin-polarised): 58 s (180 k-points) and 1.8 min (352 k-points) on 16 vCPUs (AMD EPYC).", "r²SCAN single point (24 atoms, 140 k-points, spin-polarised): 99 s on 16 vCPUs (AMD EPYC).", "Together these used 70 vCPU-minutes."]}}